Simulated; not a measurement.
{"formula": "Sc2HfZn8", "space_group": "C2/m", "property": "electric field gradients and quadrupole couplings", "method": {"name": "r²SCAN", "program": "dft", "known_error": "In our tests on 74 crystals, 83 quadrupole couplings of various elements lay typically 10% from the measured ones, and within 25% four times in five, though small ones can be far off."}, "notes": ["The gradients are for atoms at rest. Vzz is the tensor's principal value of largest size. A coupling is the size of eQVzz/h, for the isotope's tabulated quadrupole moment Q (Stone, IAEA, INDC(NDS)-0833, 2021). A site's number counts its element's sites in the structure's order.", "Spin–orbit coupling is left out, which can move the gradients at and beside Hf. In our tests it moved some heavy elements' by next to nothing, and Bi's in Bi₂Se₃ by over half.", "At Hf, Zn1, Zn2, Zn3 and Zn4, a coarser mesh of k-points may change the gradient by up to a quarter, or by 0.04 × 10²¹ V/m² where it is small.", "The remaining notes are on the crystal's structure and ground state.", "The crystal's structure is within 0.1 Å of space group Immm."], "caution": "Some of these results are doubtful; see the notes after them.", "structure": {"cell": {"a": 14.902, "b": 4.621, "c": 5.548, "beta": 111.59}, "sites": [["Sc", "4i", 0.1876, 0, 0.6947], ["Hf", "2a", 0, 0, 0], ["Zn", "4h", 0, 0.2468, 0.5], ["Zn", "4i", 0.2006, 0, 0.2078], ["Zn", "4i", 0.3749, 0, 0.6462], ["Zn", "4i", 0.3774, 0, 0.1021]], "relaxed_in": "r²SCAN", "starting_structure": "a calculated one from the Alexandria database"}, "values": {"sites": {"Sc": {"Vzz_1e21_V_per_m2": 1.35, "asymmetry": 0.79, "Vzz_axis": "along b", "isotope": "45Sc", "quadrupole_coupling_size_MHz": 7.18, "highest_NQR_line_MHz": 1.43}, "Hf": {"Vzz_1e21_V_per_m2": 17.5, "asymmetry": 0.52, "isotope": "177Hf", "quadrupole_coupling_size_MHz": 1427, "highest_NQR_line_MHz": 297}, "Zn1": {"Vzz_1e21_V_per_m2": 0.99, "asymmetry": 0.35, "isotope": "67Zn", "quadrupole_coupling_size_MHz": 2.92, "highest_NQR_line_MHz": 0.856}, "Zn2": {"Vzz_1e21_V_per_m2": 2.72, "asymmetry": 0.04, "isotope": "67Zn", "quadrupole_coupling_size_MHz": 8.03, "highest_NQR_line_MHz": 2.41}, "Zn3": {"Vzz_1e21_V_per_m2": 1.18, "asymmetry": 0.78, "isotope": "67Zn", "quadrupole_coupling_size_MHz": 3.47, "highest_NQR_line_MHz": 0.951}, "Zn4": {"Vzz_1e21_V_per_m2": 1.33, "asymmetry": 0.92, "isotope": "67Zn", "quadrupole_coupling_size_MHz": 3.93, "highest_NQR_line_MHz": 1.05}}}, "ground_state": {"method": "r²SCAN", "program": "dft", "energy_above_hull_meV_per_atom": 81, "magnetic_order": "none"}, "notes_on_the_results": {"notes": ["Where the asymmetry is near 1, Vzz's sign and axis say little."]}, "run_times": {"this_property": ["r²SCAN single point with electric field gradients, 2 runs (11 atoms): 22 s (540 k-points) and 32 s (1,125 k-points) on 16 vCPUs (Intel Xeon)."]}}